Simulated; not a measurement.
{"formula": "Sc2O(TeO3)2", "space_group": "C2/c", "property": "band gap", "method": {"name": "HSE06, without phonons or spin–orbit coupling, but for the values that name the coupling", "program": "dft", "known_error": "In our tests on crystals other than halides to which it gave 4 to 6 eV, HSE06 missed 14 measured band gaps by 0.4 eV on average, nearly always too narrow, and 28 edges of absorption by as much, either way."}, "notes": ["HSE06's band edges were sought on its k-mesh, at points where the ground state's bands lie at or near their edges, and where its own levels pointed to a narrower gap. So a place that symmetry doesn't fix is usually taken from those bands, and is only rough.", "The change that spin–orbit coupling makes to the gap is from HSE06 made self-consistent with it.", "Coordinates of k are in the reciprocal axes of the conventional cell."], "values": {"band_gap_eV": 4.91, "gap_type": "indirect", "valence_top_at": "Γ", "conduction_bottom_at": "near k = (0.19, 0.39, 0.41)", "least_direct_gap_eV": 4.97, "least_direct_gap_at": "near k = (0.13, 0.33, −0.53)", "band_gap_with_spin_orbit_eV": 4.88, "least_direct_gap_with_spin_orbit_eV": 4.93}, "structure": {"cell": {"a": 9.273, "b": 8.039, "c": 9.933, "beta": 115.13}, "sites": [["Sc", "8f", 0.131, 0.0734, 0.4396], ["Te", "8f", 0.2154, 0.2549, 0.8009], ["O", "4e", 0, 0.9455, 0.25], ["O", "8f", 0.0992, 0.118, 0.0732], ["O", "8f", 0.1942, 0.4296, 0.0786], ["O", "8f", 0.2209, 0.2846, 0.3563]], "relaxed_in": "r²SCAN", "starting_structure": "a calculated one from the Alexandria database"}, "ground_state": {"method": "r²SCAN", "program": "dft", "energy_above_hull_meV_per_atom": 80, "band_gap_eV": 3.94, "band_gap_with_spin_orbit_eV": 3.91, "magnetic_order": "none"}, "run_times": {"this_property": ["HSE06 single point with band energies, 2 runs (22 atoms): 19 s (12 k-points, bands at 3 k-points) and 20 s (18 k-points, bands at 6 k-points) on 16 vCPUs (AMD EPYC).", "HSE06+SOC single point with band energies (22 atoms, 12 k-points, bands at 3 k-points): 65 s on 32 vCPUs (AMD EPYC).", "Together these used 45 vCPU-minutes."]}}